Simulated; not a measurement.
{"formula": "SrCN2", "space_group": "R-3m", "property": "dielectric response", "method": {"name": "r²SCAN perturbation theory, at 0 K", "program": "dft", "known_error": "In our tests against measurements, in r²SCAN, electronic permittivities of main-group and closed-shell compounds were typically 4% too high (65 crystals), and static ones under 20 were 4% off (85, mostly measured at room temperature)."}, "notes": ["The indices and the reflectance, at normal incidence, hold well below the gap and above the vibrations, and the polarisability is by Clausius and Mossotti's relation. A single permittivity is a mean over directions, and the single index and the reflectance follow from the mean electronic permittivity. The principal indices are listed lowest first, and the birefringence is their spread.", "Tensors have x along a and y in the plane of a and b, and a Born tensor is that of the atom at its site's listed position, with a row for each direction of the field.", "The listed frequencies are harmonic, at Γ and transverse, with each degenerate set given once. Stability away from Γ wasn't calculated.", "The remaining notes are on the crystal's structure and ground state.", "The gap in r²SCAN is typically 20 to 30% too narrow, by our tests."], "structure": {"cell": {"a": 3.972, "c": 15.096}, "sites": [["Sr", "3a", 0, 0, 0], ["C", "3b", 0, 0, 0.5], ["N", "6c", 0, 0, 0.4185]], "relaxed_in": "r²SCAN", "starting_structure": "a measured one from the Crystallography Open Database"}, "values": {"static_permittivity": 7.29, "electronic_permittivity": 3.02, "ionic_permittivity": 4.28, "refractive_index": 1.74, "principal_refractive_indices": [1.589, 1.589, 1.999], "birefringence": 0.409, "reflectance_below_the_gap": 0.072, "electronic_polarisability_Å3_per_formula_unit": 6.6, "static_permittivity_tensor": [[6.18, 0, 0], [0, 6.18, 0], [0, 0, 9.52]], "electronic_permittivity_tensor": [[2.53, 0, 0], [0, 2.53, 0], [0, 0, 3.99]], "born_charges_e": [{"site": "Sr", "mean": 2.52, "tensor": [[2.44, 0, 0], [0, 2.44, 0], [0, 0, 2.67]]}, {"site": "C", "mean": 1.4, "tensor": [[-0.2, 0, 0], [0, -0.2, 0], [0, 0, 4.61]]}, {"site": "N", "mean": -1.96, "tensor": [[-1.12, 0, 0], [0, -1.12, 0], [0, 0, -3.64]]}], "infrared_active_frequencies_cm-1": [205, 212, 663, 2040], "permittivity_that_each_adds": [2.4, 1.64, 0.04, 0.2], "other_optical_frequencies_cm-1": [233, 1305], "highest_polar_longitudinal_frequency_cm-1": 2187}, "ground_state": {"method": "r²SCAN", "program": "dft", "energy_above_hull_meV_per_atom": 0, "magnetic_order": "none"}, "notes_on_the_results": {"notes": ["Of the 4.28 that the ions add to the mean permittivity, 2.40 comes from the vibration at 205 cm⁻¹ (kinetic energy 46% N, 31% Sr and 23% C) and 1.64 from that at 212 cm⁻¹ (50% N, 31% Sr and 19% C). The polar vibrations' mean frequency, weighted by what each adds and taken over inverse squares, is 214 cm⁻¹.", "The lowest optical vibration's kinetic energy is 46% N, 31% Sr and 23% C, and the highest one's 72% C and 28% N.", "The structure's symmetry forbids piezoelectricity."]}, "run_times": {"this_property": ["r²SCAN DFPT Γ-point phonons, permittivity and Born charges with their ground state (4 atoms, 196 k-points): 45 s on 4 vCPUs (AMD EPYC)."]}}